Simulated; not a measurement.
{"formula": "Y4MgIn3", "space_group": "I4/mmm", "property": "optical response and colour of a metal", "method": {"name": "r²SCAN", "program": "dft", "known_error": "In our tests on 21 metals, its reflectance near 633 nm missed the measured one by 4 percentage points in the median, but by 19 to 28 in copper, TiN and AuAl₂, and in an earlier test by 38 in VN."}, "notes": ["The spectrum is that of independent particles, without local fields or spin–orbit coupling. The free electrons' damping isn't calculated, but taken as 0.1 eV. The transitions between bands are smeared by 0.1 eV, and their lifetimes, which would smooth peaks and dips, are left out.", "A reflectance is a flat surface's at normal incidence, and the colour is that of its mirror reflection in daylight. They and ε are means over polarisations. The film is free-standing and has that mean ε, and the sunlight is AM1.5G. The sphere is far smaller than the wavelength, and a value for a range is a mean over photon energy.", "The lowest plasmon is taken as the first energy at which ε₁ rises through zero with an ε₂ under 2, or under 5 if that zero is sharp. The strongest peak of energy loss can lie far higher. Over 8 eV ε₁ often grazes zero, so the plasmon can be many eV wide, and another zero could have counted. Its energy hasn't been tested against measurement."], "values": {"unscreened_plasma_energy_of_free_electrons_eV": 3.0, "least_unscreened_plasma_energy_over_polarisations_eV": 2.78, "polarisation_of_plasmon_and_onset": "across c", "lowest_plasmon_eV": 12.32, "interband_onset_eV": null, "reflectance_percent": {"450 nm": 58, "550 nm": 56, "633 nm": 59, "650 nm": 59}, "permittivity_at_633_nm": {"ε1": -3.2, "ε2": 25}, "interband_ε2": {"0.5 eV": 6.0, "0.75 eV": 12, "1 eV": 32, "1.25 eV": 33, "1.5 eV": 38, "2 eV": 24, "3 eV": 12, "5 eV": 5.1}, "plasmonic_quality_−ε1/ε2_at_633_nm": 0.13, "colour_CIELAB": {"L*": 80, "a*": 3, "b*": -1, "C*": 3}, "sunlight_absorbed_by_an_opaque_piece_percent": 43, "daylight_through_a_10_nm_film_percent": 22, "width_of_hyperbolic_range_eV": 0.0, "absorption_of_a_small_sphere_in_water_um2_per_um3": {"400 to 700 nm": 15, "700 to 1350 nm": 3.6}, "mean_interband_ε2_from_800_to_2500_nm": 25}, "structure": {"cell": {"a": 5.307, "c": 15.078}, "sites": [["Y", "8g", 0, 0.5, 0.1253], ["Mg", "2a", 0, 0, 0], ["In", "2b", 0, 0, 0.5], ["In", "4e", 0, 0, 0.2462]], "relaxed_in": "r²SCAN", "starting_structure": "a calculated one from the Alexandria database"}, "ground_state": {"method": "r²SCAN", "program": "dft", "energy_above_hull_meV_per_atom": 49, "magnetic_order": "none"}, "notes_on_the_results": {"notes": ["The free electrons' plasma energy is 3.00 eV (3.1 across c and 2.8 along c). The plasmon is given for light polarised across c, where the crystal conducts best. That polarisation's ε₁ first rises through zero at 0.55 eV, but with an ε₂ of 11 that is too damped to count as a plasmon. The lowest zero that is sharp, or has little loss, is the plasmon at 12.32 eV.", "Up to 8 eV, the mean ε₂ of the transitions between bands has local peaks of 39 at 1.4 eV and 6.7 at 6.1 eV. For light polarised across c, the ε₂ of the transitions between bands is already over 1 at 0.3 eV, the lowest energy that is looked at, so no onset is given. A clear window, in which it stays under 1 just above the plasmon, is looked for only where the plasmon lies under 5 eV.", "The absorption of a small sphere of it in water has no strong, clear peak between 0.5 and 5 eV, but rises to 90 μm² per μm³ by 5 eV. The sphere's plasmon needs ε₁ near −3.5 and a small ε₂.", "From 1.56 eV to 1.73 eV, ε₁ is negative for one polarisation and positive for another. But to count as hyperbolic it has to be larger in size than ε₂ in both, and no such range is 0.05 eV wide. Within that stretch it comes nearest at 1.65 eV, where ε is −1.5 + 30i across c and 1.7 + 33i along c."]}, "run_times": {"this_property": ["r²SCAN single point with independent-particle optics (8 atoms, 256 k-points, 127 bands, k·p interpolation between the k-points): 74 s on 4 vCPUs (AMD EPYC)."]}}